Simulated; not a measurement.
{"formula": "BaN", "space_group": "C2/m", "property": "plasma frequency and Fermi velocity", "method": {"name": "r²SCAN+rVV10", "program": "The DFT code and BoltzTraP2 26.3.1", "known_error": "In our tests on 28 metals, its plasma frequencies missed the measured ones by 13% in the median and were mostly too high, most of all in the magnets Fe and FeSn, at 1.7 and 2.6 times the measured."}, "notes": ["BoltzTraP2 interpolated the bands from 2522 irreducible k-points. The sums over the Fermi surface are at 300 K, without spin–orbit coupling. The plasma frequency is Drude's, unscreened. All electrons are taken to have one mean free path λ, which isn't calculated. Correlations that make electrons heavier are left out.", "These are the figures of the magnetic order that is given, and can change much with that order."], "caution": "The crystal's structure or ground state is in some doubt; see the notes after the results.", "values": {"plasma_frequency_eV": 2.58, "rms_fermi_velocity_1e5_m_per_s": 3.35, "resistivity_times_mean_free_path_1e-16_ohm_m2": 26.3, "lowest_plasma_frequency_eV": 1.07, "highest_plasma_frequency_eV": 3.66, "resistivity_times_mean_free_path_along_best_axis_1e-16_ohm_m2": 13.2, "resistivity_times_mean_free_path_along_worst_axis_1e-16_ohm_m2": 128, "spin_polarisation_of_current_percent": -1}, "structure": {"cell": {"a": 7.99, "b": 4.017, "c": 8.07, "beta": 114.69}, "sites": [["Ba", "4i", 0.2268, 0, 0.2018], ["N", "4i", 0.4481, 0, 0.045]], "relaxed_in": "r²SCAN+rVV10", "starting_structure": "a calculated one from the Alexandria database"}, "ground_state": {"method": "r²SCAN+rVV10", "program": "dft", "energy_above_hull_meV_per_atom": 63, "magnetic_order": "ferromagnetic", "kind_of_order_is_decided_in_this_method": false}, "notes_on_the_results": {"notes": ["The plasma frequency is 3.66 eV along a, 2.33 along b and 1.07 normal to the ab plane, with a root mean square of 2.58.", "The resistivity times λ is 13.2 × 10⁻¹⁶ Ω m² along a, 32.7 along b and 128 normal to the ab plane, with a harmonic mean of 26.3.", "The mean plasma frequency is 1.82 eV for the majority spin and 1.83 eV for the minority spin, which add in squares. In these sums the two spins have 0.24 and 0.42 states per eV and atom, with root-mean-square velocities of 3.91 and 2.98 × 10⁵ m/s. With one relaxation time, the current's spin polarisation is 1%, in favour of the minority spin.", "The remaining notes are on the crystal's structure and ground state.", "The crystal's relaxation began in space group P-1 with 4 atoms in the primitive cell, and ended within 0.03 Å of the higher symmetry of space group C2/m.", "Another structure of this formula, one built by analogy with a form of SrN, in space group C2/m too but with its atoms arranged differently, lies 41 meV per atom below the crystal.", "The magnetic order is undecided, since no order with opposed spins was tried. DFT often gives a metal weak moments that the real one lacks, so this one's may not be real."]}, "run_times": {"this_property": ["r²SCAN+rVV10 single point with band energies, 6 runs (4 atoms, 2,016 k-points, spin-polarised): from 48 s (bands at 326 k-points) to 2.5 min (bands at 1,261 k-points) on 16 vCPUs (Intel Xeon), summing to 9.7 min.", "BoltzTraP2, band interpolation and Boltzmann transport, 3 runs (4 atoms, 7 bands): from 4 s (326 irreducible k-points) to 33 s (2,522 irreducible k-points) on 4 vCPUs (AMD EPYC), summing to 43 s.", "Together these used 2.6 vCPU-hours."]}}